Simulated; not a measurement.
{"formula": "CuIn2PSe2", "space_group": "I-4m2", "property": "band gap under pressure", "method": {"name": "r²SCAN+rVV10, from cells of slightly less and more volume with the shape and atoms relaxed, at 0 K", "program": "dft", "known_error": "In our tests of r²SCAN on nine mostly stiff crystals without moments, the gap's dE/d ln V was on average 1.0 eV from the measured one and its dE/dP 7 meV per GPa, though a soft crystal's error per GPa can be many times that."}, "notes": ["The remaining notes are on the crystal's structure and ground state.", "r²SCAN+rVV10 puts Cu's and Ag's filled d levels too high, so such a compound's gap is typically 0.6 to 1.1 eV too narrow, and can close."], "values": {"gap_slope_with_pressure_meV_per_GPa": 55.9, "gap_slope_with_log_volume_eV": -3.71, "least_direct_gap_slope_with_log_volume_eV": -3.71, "hydrostatic_bulk_modulus_GPa": 66.3}, "structure": {"cell": {"a": 4.131, "c": 17.335}, "sites": [["Cu", "2a", 0, 0, 0], ["In", "4e", 0, 0, 0.3352], ["P", "2c", 0, 0.5, 0.25], ["Se", "4f", 0, 0.5, 0.5722]], "relaxed_in": "r²SCAN+rVV10", "starting_structure": "a calculated one, made by putting other elements into a structure from the Materials Project or the Crystallography Open Database and relaxing it with the learned potential PET-OMat"}, "ground_state": {"method": "r²SCAN+rVV10", "program": "dft", "energy_above_hull_meV_per_atom": 12, "band_gap_eV": 0.12, "magnetic_order": "none"}, "notes_on_the_results": {"notes": ["With 1% less and more volume (steps of 0.01 in ln V), and the shape and atoms relaxed, the pressure changes by +0.68 and −0.65 GPa, which is a bulk modulus of 66.3 GPa. Each 1% of volume changes a by 0.32% and c by 0.35%.", "The r²SCAN+rVV10 gap changes by +37 meV when squeezed and by −37 meV when stretched, so dE/d ln V is −3.71 eV and dE/dP is 55.9 meV per GPa.", "The gap stays direct, so the least direct gap has nearly the same slope."]}, "run_times": {"this_property": ["r²SCAN+rVV10 relaxation in a fixed cell, 5 runs (6 atoms, 243 k-points): from 9 s (1 step) to 19 s (4 steps) on 4 vCPUs (AMD EPYC), summing to 66 s.", "r²SCAN+rVV10 single point with band energies, 2 runs (6 atoms, 144 k-points, bands at 87 k-points): 11 s each on 4 vCPUs (AMD EPYC).", "r²SCAN+rVV10 single point with band energies (6 atoms, 243 k-points, bands at 157 k-points): 8 s on 16 vCPUs (Intel Xeon).", "Together these used 8.0 vCPU-minutes."]}}